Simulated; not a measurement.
{"formula": "Na2MoF5", "space_group": "C2/c", "property": "relaxed structure and formation energy", "method": {"name": "r²SCAN+U (U = 2.7 eV on Mo)", "program": "dft", "known_error": "On oxides and halides with a U in our tests, it missed measured formation enthalpies by 0.03 eV per atom and volumes by 1% on average. Its competing phases and elements may have used any of our builds. Put on one zero, their energies agreed within 0.13 meV per atom in nine of ten, but about one magnetic run in fifty ended in another state."}, "notes": ["The hull is built from a list of measured and predicted phases of these elements, in the same method. Most of those were relaxed by a learned potential and then loosely by DFT, which in a few left the potential's cell as it was.", "The energies of the metals with a U, and of O₂, F₂ and Cl₂, each have a shift that is fitted to measured formation enthalpies.", "In our tests on fluorides of Cr and Co, the method favoured the metal's higher valence by about 0.2 eV per metal atom, which bears on the energy above the hull.", "A label such as F1 counts that element's sites, in the structure's order.", "The formation energy is relative to bcc Na, Mo's fitted energy and F₂'s fitted energy.", "Our list of phases has no other structure of this formula, so none was compared.", "The gap in r²SCAN+U may be too narrow, but a U on Mo or W can also open a gap in a crystal that is really a metal.", "r²SCAN+U can choose the wrong magnetic order, or give one to a crystal that really has none."], "caution": "Some of these results are doubtful; see the notes after them.", "structure": {"cell": {"a": 11.608, "b": 5.635, "c": 7.592, "beta": 112.76}, "sites": [["Na", "8f", 0.1369, 0.4918, 0.2448], ["Mo", "4a", 0, 0, 0], ["F", "4e", 0, 0.8332, 0.25], ["F", "8f", 0.0709, 0.3182, 0.4552], ["F", "8f", 0.1738, 0.1405, 0.1415]], "relaxed_in": "r²SCAN+U (U = 2.7 eV on Mo)", "before_relaxation": {"source": "a calculated one from the Alexandria database", "space_group": "C2/c", "cell": {"a": 11.796, "b": 5.759, "c": 7.76, "beta": 112.31}, "sites": [["Na", "8f", 0.1386, 0.4892, 0.2445], ["Mo", "4a", 0, 0, 0], ["F", "4e", 0, 0.8376, 0.25], ["F", "8f", 0.0721, 0.317, 0.4565], ["F", "8f", 0.1737, 0.1393, 0.1406]]}}, "values": {"formation_energy_eV_per_atom": -2.919, "energy_above_hull_meV_per_atom": 11, "band_gap_eV": 3.96, "gap_is_direct": true, "least_direct_gap_eV": 3.96, "density_g_per_cm3": 3.44, "volume_Å3_per_atom": 14.31, "magnetic_order": "ferromagnetic", "kind_of_order_is_decided_in_this_method": false, "net_moment_μB_per_formula_unit": 3.0, "dimensions_of_bonding": 3, "is_polar": false, "nearest_neighbours_Å": {"Mo–F": 2.04, "Na–F": 2.19}, "neighbours": {"Na": "6 F at 2.19 to 2.50 Å [NaF₆ octahedron, uneven bonds, angles 71 to 117°]", "Mo": "6 F (2 at 2.04, 2 at 2.06 and 2 at 2.12 Å) [MoF₆ octahedron, angles 84 to 96°]", "F1": "2 Mo at 2.12 Å (127° apart) and 2 Na at 2.50 Å", "F2": "1 Mo at 2.06 Å and 3 Na (1 at 2.24, 1 at 2.29 and 1 at 2.50 Å)", "F3": "1 Mo at 2.04 Å and 2 Na at 2.19 and 2.23 Å"}, "shortest_distances_of_other_pairs_Å": {"Na–Na": 3.21, "Na–Mo": 3.37, "Mo–Mo": 3.8}, "lowest_mixture_of_other_formulas": [{"formula": "Na3MoF6", "space_group": "P2_1/c", "share_of_atoms": 0.625, "formation_energy_eV_per_atom": -2.955, "structure_is_by_analogy": true}, {"formula": "NaMoF4", "space_group": "P2_1/c", "share_of_atoms": 0.375, "formation_energy_eV_per_atom": -2.89, "structure_is_by_analogy": true}], "energy_above_that_mixture_meV_per_atom": 11}, "notes_on_the_results": {"notes": ["DFT reaches this structure both by itself and after a learned potential has taken the relaxation's first steps. No distortion of lower symmetry was looked for, except any that an order of spins or orbitals brings, so the crystal may be unstable against one.", "Through its 6 F, Na shares a face with 1 Na, edges with 1 Na and 2 Mo, and corners with 4 Na (Na–F–Na 114 to 120°) and 3 Mo. Through its 6 F, Mo shares edges with 4 Na, and corners with 6 Na and 2 Mo (Mo–F–Mo 127°).", "The magnetic order is undecided, since the lowest states are too close to rank with confidence.", "Occupations of the d shells' natural orbitals, out of 1 for each spin, with U = 2.7 eV on Mo: Mo, majority 0.99 × 2, 0.98, 0.24, 0.21 and minority 0.21, 0.18, 0.10, 0.09, 0.08.", "The band gap is direct, at Γ. Both edges of the gap belong to the majority spin. The valence bands are as high at the zone-boundary point k = (1, 0, 0), to within 0.01 eV. Here k is in the reciprocal axes of the conventional cell."]}, "run_times": {"relaxation_and_ground_state": ["The learned potential PET-MAD, first guess at the structure, which DFT may not use (16 atoms): 31 s on 4 vCPUs (AMD EPYC).", "r²SCAN+U single point, 8 runs: from 16 s (16 atoms, 30 k-points, light settings) to 43 s (32 atoms, 15 k-points, spin-polarised, light settings) on 4 vCPUs (Intel Xeon), summing to 3.0 min.", "r²SCAN+U single point, 9 runs (spin-polarised): from 5 s (32 atoms, 18 k-points, light settings) to 54 s (32 atoms, 120 k-points) on 16 vCPUs, summing to 2.6 min.", "r²SCAN+U relaxation, 2 runs (16 atoms, spin-polarised): 9 s (45 k-points, 6 steps) and 13 s (30 k-points, 5 steps) on 16 vCPUs.", "r²SCAN+U single point with band energies, 2 runs (16 atoms, 240 k-points, spin-polarised): 22 s (bands at 27 k-points) and 53 s (bands at 93 k-points) on 16 vCPUs (Intel Xeon).", "Together these used 81 vCPU-minutes."]}}